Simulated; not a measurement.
{"formula": "PbCdIn2I6", "space_group": "R3", "property": "Bader charges", "method": {"name": "r²SCAN+rVV10, with Bader's analysis of the density", "program": "our DFT code", "known_error": "In our tests on over 100 crystals, our DFT code's and VASP's mean charges of an element differed by 0.01 e in the median, and by about 0.3 e at most, in perchlorates, where our DFT code's match a calculation with all the electrons."}, "notes": ["A Bader charge is not an oxidation state: in a salt it's usually smaller, and in an alloy it also counts how the atoms share the space.", "Our own script averages the atoms' charges, and gives any maximum of the density on a bond between two like atoms of a non-metal or metalloid to those atoms.", "The values leave out spin–orbit coupling.", "The remaining notes are on the crystal's structure and ground state.", "Without spin–orbit coupling, the gap in r²SCAN+rVV10 of a compound of Pb, Bi or Po can be far wider than the real one, as it is in PbTe and Bi₂Te₃.", "With spin–orbit coupling a gap in r²SCAN+rVV10 is usually too narrow, so it needn't be nearer the real one than the gap without."], "structure": {"cell": {"a": 8.356, "c": 20.712}, "sites": [["Pb", "3a", 0, 0, 0], ["Cd", "3a", 0, 0, 0.5005], ["In", "3a", 0, 0, 0.2066], ["In", "3a", 0, 0, 0.709], ["I", "9b", 0.0234, 0.6156, 0.2555], ["I", "9b", 0.068, 0.3389, 0.0928]], "relaxed_in": "r²SCAN+rVV10", "starting_structure": "a calculated one from the Alexandria database"}, "values": {"mean_charges_e": {"Pb": 1.01, "Cd": 0.91, "In": 0.66, "I": -0.54}, "mean_basin_volumes_Å3": {"Pb": 26.5, "Cd": 18.8, "In": 34.7, "I": 49.8}}, "ground_state": {"method": "r²SCAN+rVV10", "program": "our DFT code", "energy_above_hull_meV_per_atom": 76, "magnetic_order": "none"}, "run_times": {"this_property": ["Our DFT code, r²SCAN+rVV10 single point with Bader charges (10 atoms, 98 k-points): 59 s on 4 vCPUs (Intel Xeon)."]}}